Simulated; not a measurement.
{"formula": "Al6C3N2", "space_group": "R-3m", "property": "point defect", "of": {"defect": "Si on Al's site", "site": ["Al", "6c", 0, 0, 0.1893]}, "method": {"name": "HSE06 supercell at one k-point, with the atoms held where r²SCAN left them after a search in PBEsol, and corrected for its size", "program": "VASP 6.6.1, with our DFT code for the band gap and the permittivities, and pydefect 0.10.1 for the correction", "known_error": "Twenty donors' levels were 0.13 eV from measured ones on average, but the eight deeper than 0.1 eV were 0.3 off and the worst 1.2; those tests had no host whose gap r²SCAN closes."}, "notes": ["Only the nearest neighbours are listed, so longer bonds may be left out."], "caution": "Some of these results are doubtful; see the notes after them.", "values": {"host_band_gap_eV": 0.41, "stable_charges": [1, 0], "further_charges_may_be_stable": true, "transition_levels": [{"charges": "+1/0", "above_valence_band_eV": null, "below_conduction_band_eV": null}]}, "structure": {"cell": {"a": 3.257, "c": 40.257}, "sites": [["Al", "6c", 0, 0, 0.0873], ["Al", "6c", 0, 0, 0.1893], ["Al", "6c", 0, 0, 0.3087], ["C", "3a", 0, 0, 0], ["C", "6c", 0, 0, 0.1349], ["N", "6c", 0, 0, 0.2636]], "relaxed_in": "r²SCAN", "starting_structure": "a measured one from the Crystallography Open Database"}, "ground_state": {"method": "r²SCAN", "program": "our DFT code", "energy_above_hull_meV_per_atom": 101, "magnetic_order": "none"}, "notes_on_the_results": {"notes": ["Charges from +1 to −1 were calculated, in a supercell of 99 atoms whose images lie 9.8 Å apart. There, at one mean-value k-point, away from Γ, VASP relaxed eleven defect structures with PBEsol, and then, with r²SCAN, the best at each charge that the defect held. A relaxation stops, often at its first step in the second functional, once it is predicted to gain under 4 meV more in the first or 8 meV in the second, and that gain is counted. One that runs out of steps may have up to 50 meV left. The size correction (after Kumagai and Oba) uses a static permittivity of 12.2 to 13.2 by axis, from our DFT code's perturbation theory with r²SCAN. That functional gives this crystal next to no gap, so the permittivity is a rough one, from a coarse k-mesh that avoids the points of high symmetry, and with the response to a field in HSE06. Of three sites it is on the one that is lowest at a charge of +1, by 2.02 and 3.23 eV in PBEsol. Its other charges were started only there, and on another site its levels may differ.", "VASP then ran HSE06 on two of the defect's structures and on the perfect cell, with the atoms held. Those are the states that were stable in r²SCAN or might become so, and the hybrid hasn't tested any other charge. The valence-band top is the perfect cell's highest level, moved by r²SCAN's step from its k-point to the true top, and the gap of 0.4 eV is HSE06's by our DFT code.", "As the Fermi level rises through the gap, the defect's charge goes from +1 to 0. (+1/0) isn't settled: at a charge of 0, not every starting structure settled in the search for a distortion that traps its electron. It isn't known whether the defect can turn negative.", "Counting from the valence-band top, the study from r²SCAN's energies, in the same gap, has (+1/0) not settled.", "At a charge of +1, it has 4 C at 1.83 to 2.04 Å, where Al had 4 C at 1.92 to 2.19 Å.", "In HSE06 some of the charge is in a band at a charge of 0, so that state is left out.", "At a charge of −1 the extra electrons spread widely from each of the search's usual starting structures that settled in PBEsol, whose conduction band lies too low. So four distorted starting structures were relaxed again at a k-point where that band lies 0.40 eV higher. The lowest structure that kept those electrons localised was relaxed in r²SCAN at the usual k-point, and kept them there too.", "These further numbers aren't settled. A state at a charge of 0 isn't counted, since some of the charge is in a band. If it is counted, then by HSE06's own states, at +1 and 0, (+1/0) lies 0.33 eV inside the conduction band. The energy of so spread an electron depends on the cell. At its one k-point, the perfect crystal's lowest empty level lies 0.56 eV above the conduction-band bottom, and the electron gains up to 0.12 eV by exchange with itself.", "In r²SCAN the crystal's bands meet or nearly do, so its step to the valence-band top is rough.", "The remaining notes are on the crystal's structure and ground state.", "The ground state's bands, in r²SCAN, touch or overlap only slightly, and that functional can close a real gap."]}, "run_times": {"this_property": ["Our DFT code, r²SCAN single point (11 atoms, 100 k-points): 5 s on 4 vCPUs (AMD EPYC).", "Our DFT code, HSE06 single point (11 atoms, 128 k-points): 14 s on 16 vCPUs (AMD EPYC).", "Our DFT code, r²SCAN single point with band energies (11 atoms, 196 k-points, bands at 4 k-points): 6 s on 4 vCPUs (AMD EPYC).", "Our DFT code, r²SCAN DFPT permittivity and Born charges with their ground state (11 atoms, 100 k-points): 41 s on 16 vCPUs (AMD EPYC).", "Our DFT code, HSE06 DFPT permittivity and Born charges with their ground state (11 atoms, 100 k-points): 31 min on 16 vCPUs (AMD EPYC).", "Our DFT code, r²SCAN DFPT Γ-point phonons with their ground state (11 atoms, 100 k-points): 2.1 min on 16 vCPUs (AMD EPYC).", "pydefect, finite-size charge corrections, 12 runs: 2 to 3 s each on 4 vCPUs (AMD EPYC), summing to 29 s.", "Its runs, timed or not, include those on the perfect crystal, and the semilocal search for the defect's structures."]}}